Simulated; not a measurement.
{"series": "Hf0.5Zr0.5O2 with 2 X on cation sites, in a cell of 32 formula units, as a (111) film at 0% strain", "what_changes": "the element X", "about": "These values are gathered from the members' own records, and the series may have further members that aren't given here. A pair of members is compared in the methods that have both. The methods disagree on it if two put it in opposite orders, each by more than any stated margin, and it's otherwise too close to tell if one is within that margin. Signs are counted likewise. A percentage is null where the mean size is within the margin. Agreement between methods doesn't show that they're right.", "quantities": [{"quantity": "the monoclinic (P2₁/c) phase's energy over that of the polar phase in the film's named orientation, in meV per formula unit"}, {"quantity": "the tetragonal (P4₂/nmc) phase's energy over that of the polar phase in the film's named orientation, in meV per formula unit"}, {"quantity": "the best-oriented polar phase's energy over that of the polar phase in the film's named orientation, in meV per formula unit"}, {"quantity": "the polar phase's gap, in eV", "methods_and_checks": ["DFT, from structures that the learned potential PET-MAD proposed. Each semilocal functional has its own relaxations, and any other method is a single point on those of r²SCAN+rVV10. A film is a bulk cell, strained from its own composition's stress-free polar phase. The gap counts a defect's level. The nearest checks against measurements follow. The HSE06 gap, against a film of Hf0.5Zr0.5O2: 6% too high on 1 value (mark 10%). This met our marks."], "agreement": {"margin": 0.03, "all methods": {"on_each_pair's_order": {"agree": 10, "disagree": 0}}, "r²SCAN against r²SCAN+rVV10": {"on_each_pair's_order": {"agree": 10, "disagree": 0}, "mean_difference": 0.002, "mean_absolute_difference_as_percent_of_the_mean_size": 0.7}, "PBEsol against r²SCAN+rVV10": {"on_each_pair's_order": {"agree": 10, "disagree": 0}, "mean_difference": -0.506, "mean_absolute_difference_as_percent_of_the_mean_size": 13.3}, "LDA against r²SCAN+rVV10": {"on_each_pair's_order": {"agree": 10, "disagree": 0}, "mean_difference": -0.478, "mean_absolute_difference_as_percent_of_the_mean_size": 12.6}, "HSE06 against r²SCAN+rVV10": {"on_each_pair's_order": {"agree": 10, "disagree": 0}, "mean_difference": 1.26, "mean_absolute_difference_as_percent_of_the_mean_size": 33.2}}}, {"quantity": "the barrier to uniform reversal by the tetragonal structure, in meV per formula unit"}, {"quantity": "the barrier to uniform reversal across the cation planes, in meV per formula unit"}, {"quantity": "the barrier on the lowest free path found, in meV per formula unit"}, {"quantity": "the polarisation that reverses by the tetragonal structure, in μC/cm²", "methods_and_checks": ["DFT, from structures that the learned potential PET-MAD proposed. Each semilocal functional has its own relaxations, and any other method is a single point on those of r²SCAN+rVV10. A film is a bulk cell, strained from its own composition's stress-free polar phase. The nearest checks against measurements follow, for r²SCAN+rVV10. The polarisation by the tetragonal route, against spontaneous ones inferred from Y-doped HfO2 films: 12% off on 3 values (mark 20%). This met our marks. That polarisation, against √3 times the remanent one of (111) HfO2 films with Ce, Y or Zr: 2.1 times as large on 5 values (mark 20%); the changes are 46% off; 2 of 2 go the right way. This missed our marks. A remanent value counts only the part of a film that is polar and switches."]}, {"quantity": "the polarisation that reverses across the cation planes, in μC/cm²", "methods_and_checks": ["DFT, from structures that the learned potential PET-MAD proposed. Each semilocal functional has its own relaxations, and any other method is a single point on those of r²SCAN+rVV10. A film is a bulk cell, strained from its own composition's stress-free polar phase. The nearest checks against measurements follow, for r²SCAN+rVV10. The polarisation by the tetragonal route, against spontaneous ones inferred from Y-doped HfO2 films: 12% off on 3 values (mark 20%). This met our marks. That polarisation, against √3 times the remanent one of (111) HfO2 films with Ce, Y or Zr: 2.1 times as large on 5 values (mark 20%); the changes are 46% off; 2 of 2 go the right way. This missed our marks. A remanent value counts only the part of a film that is polar and switches."], "agreement": {"margin": 0.3, "all methods": {"on_each_pair's_order": {"agree": 7, "disagree": 2, "too_close_to_tell": 1}}, "r²SCAN against r²SCAN+rVV10": {"on_each_pair's_order": {"agree": 8, "disagree": 0, "too_close_to_tell": 2}, "mean_difference": 1.92, "mean_absolute_difference_as_percent_of_the_mean_size": 2.6}, "PBEsol against r²SCAN+rVV10": {"on_each_pair's_order": {"agree": 8, "disagree": 0, "too_close_to_tell": 2}, "mean_difference": -0.56, "mean_absolute_difference_as_percent_of_the_mean_size": 0.8}, "LDA against r²SCAN+rVV10": {"on_each_pair's_order": {"agree": 8, "disagree": 1, "too_close_to_tell": 1}, "mean_difference": -1.22, "mean_absolute_difference_as_percent_of_the_mean_size": 1.7}}}]}